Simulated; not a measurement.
{"formula": "Cu5O2(PO4)2", "space_group": "P-1", "property": "lattice thermal conductivity", "of": {"temperature_K": 600}, "method": {"name": "the phonons' Boltzmann equation with three-phonon, four-phonon and isotope scattering but none by spins, and wave-like tunnelling between branches, on forces from r²SCAN", "program": "The DFT code, phono3py 4.13 and FourPhonon 1.3, with our own scripts for the force constants", "known_error": "In our tests near 300 K, some in PBEsol, crystals that were too anharmonic for this method or had imaginary modes came out at 0.3 to 4 times the measured value."}, "notes": ["The forces are those of the antiferromagnetic state that was calculated, at 0 K. Heat that the spins carry is left out, and so is their scattering of phonons. That scattering would lower the lattice's part, above all where the spins are disordered. In our test at 300 K, MnF₂, MnO and MnTe, and NiO and Fe₂O₃ with a U, came out at 0.7 to 1.4 times their measured conductivities, but Cr₂O₃ at 3.4 times.", "An element's sites are numbered in the order in which the structure lists them.", "Wavevectors q are in the reciprocal axes of the conventional cell.", "The remaining notes are on the crystal's structure and ground state.", "r²SCAN can choose the wrong magnetic order, or give one to a crystal that really has none."], "caution": "Some of these results are doubtful; see the notes after them.", "structure": {"cell": {"a": 5.244, "b": 5.263, "c": 7.627, "alpha": 82.74, "beta": 89.67, "gamma": 68.25}, "sites": [["Cu", "1a", 0, 0, 0], ["Cu", "2i", 0.1181, 0.7497, 0.638], ["Cu", "2i", 0.2846, 0.3824, 0.0544], ["P", "2i", 0.4505, 0.844, 0.2893], ["O", "2i", 0.0474, 0.6829, 0.8847], ["O", "2i", 0.189, 0.8993, 0.3988], ["O", "2i", 0.3034, 0.3766, 0.6111], ["O", "2i", 0.378, 0.7523, 0.1129], ["O", "2i", 0.4927, 0.8902, 0.7601]], "relaxed_in": "r²SCAN", "starting_structure": "a measured one from the Crystallography Open Database"}, "values": {"conductivity_W_per_m_K": null}, "ground_state": {"method": "r²SCAN", "program": "dft", "energy_above_hull_meV_per_atom": 6, "magnetic_order": "antiferromagnetic"}, "notes_on_the_results": {"notes": ["The conductivity isn't settled, since at 600 K the calculated widths of its phonons are on average 15.9% of their frequencies, counting none as over 100%, and we trust this perturbation theory only up to 8%. The fitted force constants give no imaginary phonon.", "The solution itself came to 1.10 W/(m K), as a mean over directions. That and the figures below may be far off, and count as no values. In our tests, crystals that were too anharmonic mostly came out at 0.4 to 0.9 times their measured conductivities, but CuI at 4 times. The force constants were fitted to the forces in 70 randomly displaced supercells, with Born charges found by perturbation theory with PBEsol+U, on the crystal as relaxed in that, with a U of 7 eV on Cu.", "By direction, the solution came to 0.81 W/(m K) along a, 1.04 along b and 1.15 along c, and its principal values are 0.66, 1.13 and 1.51. The lowest lies 32° from a.", "The heat capacity is 3.24 MJ/(m³ K). In displacements as large as classical thermal motion's, the cubic forces are 22% of the harmonic ones. The strongest bonds set that figure, which says little of a loosely held atom. Over all the modes, most of which carry little heat, the phonons' widths are on average 15.9% of their frequencies. Four-phonon collisions make 27% of the scattering of those that carry the heat.", "Half of the heat is carried by phonons below 91 cm⁻¹, and nine tenths below 450, in a spectrum that reaches 1166 and whose widest gap runs from 646 to 876. Half is carried by free paths of over 0.98 nm, in modes that hold 1.4% of the heat capacity. Half is carried by phonons that are faster than 2.1 km/s, and half by those that live longer than 0.48 ps. These medians follow whichever modes still carry the heat, so more scattering can raise them. Those figures are of the mean over directions. In the worst one, half of the heat is carried by modes that hold 0.19% of the heat capacity, and the carriers' velocities have a median component that way of 1.4 km/s, and their lifetimes a median of 1.5 ps. In the best, those are 1.6%, 1.5 km/s and 0.41 ps.", "By frequency, in steps of 100 cm⁻¹ from zero, the shares of the heat are 52, 25, 9, 2, 4, 2, 1, 0 and 1%, with 4% above 900. By branch, counted from the lowest at each wavevector, the first 6 carry 21, 17, 9, 2, 3 and 4%, and the other 45 together 44%.", "These are the 8 modes with the largest shares of the heat on this mesh of 405 wavevectors, each with its number of equivalent wavevectors, its frequency, speed and lifetime, and their joint share: branch 1 at q = (0, 0, 1/5), ×2, 20 cm⁻¹, 2.4 km/s, 23 ps, 7.0%; branch 2 at q = (1/9, 0, 0), ×2, 28 cm⁻¹, 3.9 km/s, 7.3 ps, 4.6%; branch 2 at q = (0, 0, 1/5), ×2, 33 cm⁻¹, 3.9 km/s, 4.5 ps, 3.6%; branch 3 at q = (0, 0, 1/5), ×2, 54 cm⁻¹, 6.1 km/s, 1.4 ps, 2.8%; branch 3 at q = (1/9, 1/9, 0), ×2, 38 cm⁻¹, 5.2 km/s, 1.9 ps, 2.3%; branch 1 at q = (1/9, 0, 0), ×2, 19 cm⁻¹, 2.5 km/s, 8.6 ps, 2.2%; branch 2 at q = (0, 1/9, 1/5), ×2, 37 cm⁻¹, 3.7 km/s, 3.2 ps, 2.0%; branch 2 at q = (1/9, 1/9, 1/5), ×2, 30 cm⁻¹, 3.1 km/s, 3.5 ps, 1.5%. The modes nearest Γ also stand for the longer waves that the mesh misses, so their shares, and those of the lowest frequencies, depend on the mesh. The four-phonon rates are sampled at random, so the lifetime and share of a mode that is scattered mostly that way can be far off.", "It would be 21% higher without four-phonon scattering, the same with one isotope of each element, and the same by relaxation times. Tunnelling between modes gives 62% of it, or 0.69 W/(m K), which is left out of the shares of the heat above. Our own correction for the longest sound waves, which phono3py's mesh samples poorly, gives 6% of the conductivity. In grains of 100 nm, whose walls scatter every phonon, it is 1.06 W/(m K), or 96% as much. Of the heat in those grains, tunnelling aside, half is carried below 106 cm⁻¹ and nine tenths below 469, and the lowest three branches carry 43%. With the bulk crystal's tunnelling, the conductivity within such a grain is 0.78 W/(m K) along a, 1.03 along b and 1.09 along c. Tunnelling isn't calculated again for the mean values without four-phonon scattering, with one isotope of each element and in grains, but is held at 0.69 W/(m K).", "By the fitted force constants, the lowest optical mode at Γ is 68 cm⁻¹, with 90% of its kinetic energy on Cu (82% on Cu3); and the lowest mode of the waves that double the cell, at q = (0, 1/2, 0), is 19 cm⁻¹, with 89% of its kinetic energy on Cu (67% on Cu3 and 14% on Cu2) and 10% on O. Under 40 cm⁻¹ the fit can be off by tens of cm⁻¹, and can hide a weak instability.", "At 600 K its phonons are strongly damped. Heat then also shifts their frequencies, which is left out, and can change the value by a third or more.", "In its harmonic spectrum, by frozen waves, a mode at Γ or on the zone's boundary is too soft, beside the calculation's noise, to be sure of its frequency or that it's real.", "The remaining notes are on the crystal's structure and ground state.", "Without a U, the gap in r²SCAN of a compound with moments on an open d shell can be several times too narrow."]}, "run_times": {"this_property": ["Drawing of randomly displaced supercells: 4 s on 4 vCPUs (AMD EPYC).", "r²SCAN single point, 74 runs (spin-polarised): from 34 s (136 atoms, 3 k-points) to 5.3 min (170 atoms, 12 k-points) on 16 vCPUs, summing to 2.1 h.", "PBEsol+U single point, 3 runs (34 atoms, spin-polarised): from 9 s (30 k-points) to 28 s (112 k-points) on 16 vCPUs (AMD EPYC), summing to 54 s.", "PBEsol+U search for the lowest filling of the orbitals (34 atoms, 9 k-points, spin-polarised, light settings): 24 s on 4 vCPUs (AMD EPYC).", "PBEsol+U relaxation (34 atoms, 30 k-points, spin-polarised, 7 steps): 26 s on 16 vCPUs (AMD EPYC).", "PBEsol+U single point with band energies, 3 runs (34 atoms, 112 k-points, spin-polarised): from 41 s (bands at 30 k-points) to 2.1 min (bands at 100 k-points) on 16 vCPUs, summing to 4.4 min.", "PBEsol+U DFPT permittivity and Born charges with their ground state (34 atoms, 40 k-points, 96-point k-mesh for the field's response in a reduced basis, spin-polarised): 8.1 min on 32 vCPUs (AMD EPYC).", "phono3py and FourPhonon, phonon Boltzmann transport with three-phonon scattering and randomly sampled four-phonon processes, after a fit of force constants to given forces (17 atoms, 405 three-phonon q-points): 10 min on 16 vCPUs (Intel Xeon).", "Together these used 42 vCPU-hours."]}}